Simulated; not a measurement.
{"formula": "Rb2ZrAs2S6", "space_group": "P-3", "property": "electric field gradients and quadrupole couplings", "method": {"name": "r²SCAN+rVV10", "program": "dft", "known_error": "In our tests on 74 crystals, 83 quadrupole couplings of various elements lay typically 10% from the measured ones, and within 25% four times in five, though small ones can be far off."}, "notes": ["The gradients are for atoms at rest. Vzz is the tensor's principal value of largest size. A coupling is the size of eQVzz/h, for the isotope's tabulated quadrupole moment Q (Stone, IAEA, INDC(NDS)-0833, 2021).", "The remaining notes are on the crystal's structure and ground state.", "The gap in r²SCAN+rVV10 is typically 20 to 30% too narrow, by our tests."], "structure": {"cell": {"a": 6.787, "c": 7.41}, "sites": [["Rb", "2d", "1/3", "2/3", 0.4084], ["Zr", "1a", 0, 0, 0], ["As", "2d", "1/3", "2/3", 0.9351], ["S", "6g", 0.1088, 0.3377, 0.7852]], "relaxed_in": "r²SCAN+rVV10", "starting_structure": "a guess, made by putting other elements into another crystal's structure, and relaxing or resizing it with learned potentials"}, "values": {"sites": {"Rb": {"Vzz_1e21_V_per_m2": -1.75, "asymmetry": 0.0, "isotope": "87Rb", "quadrupole_coupling_size_MHz": 5.66, "highest_NQR_line_MHz": 2.83}, "Zr": {"Vzz_1e21_V_per_m2": -0.79, "asymmetry": 0.0, "isotope": "91Zr", "quadrupole_coupling_size_MHz": 3.37, "highest_NQR_line_MHz": 1.01}, "As": {"Vzz_1e21_V_per_m2": -18.2, "asymmetry": 0.0, "Vzz_axis": "along c", "isotope": "75As", "quadrupole_coupling_size_MHz": 137, "highest_NQR_line_MHz": 68.4}, "S": {"Vzz_1e21_V_per_m2": 15.1, "asymmetry": 0.08, "isotope": "33S", "quadrupole_coupling_size_MHz": 25.3, "highest_NQR_line_MHz": 12.7}}}, "ground_state": {"method": "r²SCAN+rVV10", "program": "dft", "energy_above_hull_meV_per_atom": 0, "magnetic_order": "none"}, "notes_on_the_results": {"notes": ["By Löwdin's projections, As's p orbital along the axis of Vzz holds 1.15 electrons, and the two across it 0.81 each on average. These counts move charge from anions to cations, so they compare only between sites with like neighbours, and to about 0.03 electron. In our tests such counts followed large changes of a gradient, but not always those of about 10%."]}, "run_times": {"this_property": ["r²SCAN+rVV10 single point with electric field gradients (11 atoms, 150 k-points): 15 s on 4 vCPUs (Intel Xeon).", "r²SCAN+rVV10 single point (11 atoms, 150 k-points): 29 s on 4 vCPUs (Intel Xeon).", "Together these used 2.9 vCPU-minutes."]}}